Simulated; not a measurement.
{"formula": "Sc2S3", "space_group": "C2/m", "property": "Seebeck coefficient against doping and temperature", "of": {"carriers": "holes"}, "method": {"name": "Boltzmann equation at a constant relaxation time, on HSE06's bands with spin–orbit coupling, as our own script fitted them to its levels and r²SCAN's", "program": "The DFT code and BoltzTraP2 26.3.1", "known_error": "In our only tests with gaps over 1 eV in r²SCAN, on three oxides and TiCoSb, whose gaps reach 2.2 eV, it fell short of all 14 measured coefficients, typically by a third."}, "notes": ["BoltzTraP2 interpolated the bands from 424 k-points that symmetry leaves distinct, and misses further points near the edges by about 1 meV.", "Each mass is that of one parabolic band with as many holes and the same conductivity or Seebeck coefficient.", "The values without an axis are for grains of all orientations side by side. In so low a symmetry the axes are the conductivity's principal ones, which are found anew at each doping and temperature.", "While one sign of carrier conducts, the coefficient depends on how the relaxation time changes with energy, and not on its length. The second set of values has scattering in proportion to the density of states, which in doped crystals missed measurements by more, nearly always falling short, and sometimes had the wrong sign.", "Doping only moves the Fermi level in the static crystal's bands, which is crude at 10²¹ per cm³. Phonon drag and polarons are left out, and whether the crystal can be so doped or so heated isn't calculated.", "The remaining notes are on the crystal's structure and ground state.", "The gap in r²SCAN is typically 20 to 30% too narrow, by our tests."], "caution": "Some of these results are doubtful; see the notes after them.", "values": {"net_doping_per_cm3": [1e+18, 1e+19, 1e+20, 1e+21], "seebeck_coefficient_microvolt_per_K": {"300 K": [488, 296, 134, 48], "600 K": [608, 411, 227, 92], "900 K": [678, 480, 289, 128]}, "seebeck_coefficient_with_scattering_by_density_of_states_microvolt_per_K": {"300 K": [402, 215, 75, 20], "600 K": [519, 324, 148, 42], "900 K": [588, 391, 204, 65]}, "seebeck_coefficient_by_axis_microvolt_per_K": {"best conducting": {"300 K": [470, 278, 123, 50], "600 K": [589, 392, 212, 97], "900 K": [667, 471, 288, 135]}, "second": {"300 K": [501, 307, 140, 52], "600 K": [618, 421, 233, 99], "900 K": [676, 478, 277, 136]}, "third": {"300 K": [505, 311, 143, 41], "600 K": [622, 425, 239, 78], "900 K": [691, 494, 301, 111]}}, "conductivity_over_relaxation_time_1e18_per_ohm_m_s": {"300 K": [0.039, 0.38, 3.6, 31], "600 K": [0.035, 0.35, 3.4, 30], "900 K": [0.032, 0.32, 3.2, 29]}, "conductivity_over_relaxation_time_by_axis_1e18_per_ohm_m_s": {"best conducting": {"300 K": [0.052, 0.5, 4.2, 33], "600 K": [0.04, 0.4, 3.7, 32], "900 K": [0.034, 0.34, 3.3, 31]}, "second": {"300 K": [0.034, 0.34, 3.4, 31], "600 K": [0.034, 0.33, 3.3, 31], "900 K": [0.032, 0.32, 3.1, 30]}, "third": {"300 K": [0.03, 0.31, 3.1, 28], "600 K": [0.031, 0.31, 3.1, 27], "900 K": [0.031, 0.31, 3.0, 25]}}, "undoped_seebeck_coefficient_microvolt_per_K": {"900 K": -305}, "undoped_seebeck_coefficient_with_scattering_by_density_of_states_microvolt_per_K": {"900 K": -349}, "undoped_seebeck_coefficient_by_axis_microvolt_per_K": {"best conducting": {"900 K": -396}, "second": {"900 K": -336}, "third": {"900 K": -161}}, "undoped_conductivity_over_relaxation_time_1e18_per_ohm_m_s": {"900 K": 6.5e-05}, "undoped_conductivity_over_relaxation_time_by_axis_1e18_per_ohm_m_s": {"best conducting": {"900 K": 7.2e-05}, "second": {"900 K": 6.3e-05}, "third": {"900 K": 5.9e-05}}, "undoped_carriers_of_each_sign_per_cm3": {"900 K": 770000000000000.0}, "fermi_level_below_the_valence_band_top_eV": {"300 K": [-0.08, -0.01, 0.07, 0.27], "600 K": [-0.22, -0.1, 0.04, 0.26], "900 K": [-0.39, -0.21, -0.02, 0.24]}, "conductivity_mass_in_electron_masses": {"300 K": [0.72, 0.73, 0.79, 0.91], "600 K": [0.81, 0.81, 0.84, 0.94], "900 K": [0.87, 0.87, 0.89, 0.98]}, "seebeck_mass_in_electron_masses": {"300 K": [0.96, 0.98, 1.1, 1.6], "600 K": [1.2, 1.2, 1.3, 1.6], "900 K": [1.4, 1.4, 1.4, 1.6]}, "highest_power_factor_over_relaxation_time_1e10_W_per_m_K2_s": {"300 K": 7.7, "600 K": 25, "900 K": 47}, "doping_at_that_power_factor_per_cm3": {"300 K": 5e+20, "600 K": 8e+20, "900 K": 1e+21}, "seebeck_coefficient_at_that_power_factor_microvolt_per_K": {"300 K": 69, "600 K": 104, "900 K": 128}, "with_a_coefficient_of_at_least_100_microvolt_per_K": {"highest_power_factor_over_relaxation_time_1e10_W_per_m_K2_s": {"300 K": 7.0}, "doping_at_that_power_factor_per_cm3": {"300 K": 2e+20}, "seebeck_coefficient_at_that_power_factor_microvolt_per_K": {"300 K": 101}}, "gap_of_these_bands_eV": 1.89}, "structure": {"cell": {"a": 6.404, "b": 11.076, "c": 6.37, "beta": 109.55}, "sites": [["Sc", "2a", 0, 0, 0], ["Sc", "2d", 0, 0.5, 0.5], ["Sc", "4g", 0, 0.3328, 0], ["S", "4i", 0.2622, 0, 0.7556], ["S", "8j", 0.2487, 0.338, 0.7595]], "relaxed_in": "r²SCAN", "starting_structure": "a calculated one from the Materials Project"}, "ground_state": {"method": "r²SCAN", "program": "dft", "energy_above_hull_meV_per_atom": 0, "magnetic_order": "none"}, "notes_on_the_results": {"notes": ["The bands are r²SCAN's, corrected by a fit to HSE06's own levels at 46 k-points. Near the edges the fit misses a point that is left out of it by about 2 meV, on average.", "The bands have a gap of 1.89 eV, against a gap of 1.29 eV in r²SCAN with spin–orbit coupling.", "Within 0.3 eV of their top, the valence bands have maxima at Γ (one valley), at Γ (one valley, 0.03 eV lower) and at Γ (one valley, 0.13 eV lower).", "The undoped values hang on the gap, and the coefficient above all on the assumption that electrons and holes have the same relaxation time. At 900 K they hold only for a perfect crystal, since a real one's defects can outnumber so few carriers. At 900 K the coefficient can be tens of μV/K off, since the sums count no state over 18 kT from the Fermi level. At 300 and 600 K the gap is too wide for the sums to give them.", "The highest power factor is sought among the dopings of 10¹⁷ to 10²¹ per cm³ that give the coefficient the carriers' own sign, and leave the Fermi level within 0.5 eV of the gap. At 900 K it is still rising at one of those limits. At 300 K its coefficient is under 100 μV/K in size, so the carriers' own conduction of heat would leave a poor thermoelectric."]}, "run_times": {"this_property": ["r²SCAN+SOC single point with band energies, 7 runs (10 atoms, 36 k-points): from 6 s (bands at 10 k-points) to 23 s (bands at 103 k-points) on 16 vCPUs (AMD EPYC), summing to 1.9 min.", "Gaussian-process model of a hybrid's correction to the bands, 3 runs: 1 s each on 4 vCPUs (Intel Xeon), summing to 3 s.", "HSE06+SOC single point with band energies, 2 runs (10 atoms, 3×3×3 k-mesh, light settings): 47 s (bands at 16 k-points) and 58 s (bands at 20 k-points) on 16 vCPUs (AMD EPYC).", "BoltzTraP2, band interpolation and Boltzmann transport (10 atoms, 7 bands, 424 irreducible k-points): 5 s on 4 vCPUs (Intel Xeon).", "BoltzTraP2, band interpolation and search for valleys (10 atoms, 7 bands, 424 irreducible k-points): 3 s on 4 vCPUs (Intel Xeon).", "Together these used 59 vCPU-minutes."]}}